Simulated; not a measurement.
{"formula": "MgFeF4", "space_group": "Cmmm", "property": "electric field gradients and quadrupole couplings", "method": {"name": "r²SCAN+U (U = 2.5 eV on Fe)", "program": "dft", "known_error": "In our tests on 74 crystals, none a known magnet or with a U, 83 quadrupole couplings lay typically 10% from the measured ones, but small ones can be far off, and in four salts with nearly degenerate d orbitals Fe's Mössbauer splittings were mostly 1.6 to 3 times too large."}, "notes": ["The gradients are for atoms at rest. Vzz is the tensor's principal value of largest size. A coupling is the size of eQVzz/h, for the isotope's tabulated quadrupole moment Q (Stone, IAEA, INDC(NDS)-0833, 2021). A site's number counts its element's sites in the structure's order.", "The gradients are those of the magnetic state, whose order, uneven filling of the orbitals or slight distortion can give a site a gradient or an asymmetry that the structure's symmetry forbids. Where it makes a site's atoms differ, the largest is given. An NQR line leaves out the hyperfine field of that order, which would split it.", "The remaining notes are on the crystal's structure and ground state.", "In our tests on five chlorides and bromides, the gap in r²SCAN with a U was up to 1.5 eV too narrow. We have tested no fluoride, whose gap may be several eV too narrow.", "r²SCAN+U can choose the wrong magnetic order, or give one to a crystal that really has none."], "caution": "The crystal's structure or ground state is in some doubt; see the notes after the results.", "structure": {"cell": {"a": 6.608, "b": 6.663, "c": 3.155}, "sites": [["Mg", "2a", 0, 0, 0], ["Fe", "2c", 0.5, 0, 0.5], ["F", "4h", 0.1928, 0, 0.5], ["F", "4i", 0, 0.2935, 0]], "relaxed_in": "r²SCAN+U (U = 2.5 eV on Fe)", "starting_structure": "a calculated one from the Open Quantum Materials Database"}, "values": {"sites": {"Mg": {"Vzz_1e21_V_per_m2": 1.29, "asymmetry": 0.76, "Vzz_axis": "along a", "isotope": "25Mg", "quadrupole_coupling_size_MHz": 6.23, "highest_NQR_line_MHz": 1.71}, "Fe": {"Vzz_1e21_V_per_m2": 19.4, "asymmetry": 0.11}, "F1": {"Vzz_1e21_V_per_m2": -5.77, "asymmetry": 0.51}, "F2": {"Vzz_1e21_V_per_m2": -4.93, "asymmetry": 0.38}}}, "ground_state": {"method": "r²SCAN+U", "program": "dft", "energy_above_hull_meV_per_atom": 13, "magnetic_order": "antiferromagnetic", "kind_of_order_is_decided_in_this_method": false}, "notes_on_the_results": {"notes": ["The remaining notes are on the crystal's structure and ground state.", "The magnetic order is undecided, since the lowest states are too close to rank with confidence.", "The gap depends on the order: in r²SCAN+U and on the same k-points, another state, with a net moment of 4.0 μB per formula unit, has a gap that is 0.19 eV narrower.", "The electrons with a U may settle in several states, and this is the lowest that a search found in this cell."]}, "run_times": {"this_property": ["r²SCAN+U single point with electric field gradients (12 atoms, 256 k-points, spin-polarised): 14 s on 16 vCPUs (AMD EPYC)."]}}